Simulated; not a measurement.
{"formula": "Cs3Ag2UBr9", "space_group": "P-3m1", "property": "refractive index and optical absorption", "method": {"name": "r²SCAN+U by independent particles, moved to HSE06's gap, without excitons, local fields, phonons or spin–orbit coupling", "program": "dft", "known_error": "We have no test on magnets, and in our tests on 54 other crystals with direct gaps over 1.2 eV, it missed the refractive index measured below the gap by 3% on average."}, "notes": ["Spin–orbit coupling, which is left out, splits a partly filled f shell, and may change the gap and this spectrum markedly.", "The onsets share the error of HSE06's gap. We have no test on such magnets, and in our tests on four magnetic dioxides of actinides HSE06 missed the measured gap by 0.3 eV on average.", "The remaining notes are on the crystal's structure and ground state.", "The ground state's moments on uranium are the spins alone, without the orbital moments that spin–orbit coupling brings. The real moments on uranium, and their order, may be quite different, or they may vanish.", "In our tests on UO₂, CeO₂ and CeF₃, the gap in r²SCAN+U was about 1 to 3 eV too narrow (against the measured gaps in Chen and Kaltsoyannis, J. Phys. Chem. C 126, 11426, 2022; Lukens et al., Chemical Science, 2023; and Itoh et al., Journal of Luminescence, 2009).", "With spin–orbit coupling a gap in r²SCAN+U is usually too narrow, so it needn't be nearer the real one than the gap without.", "r²SCAN+U can choose the wrong magnetic order, or give one to a crystal that really has none."], "caution": "Some of these results are doubtful; see the notes after them.", "values": {"refractive_index_at_long_wavelengths": 1.9, "electronic_permittivity": 3.62, "refractive_index_at_589_nm": 1.37, "refractive_index_at_589_nm_by_polarisation": {"across c": 1.41, "along c": 1.29}, "birefringence_at_long_wavelengths": 0.021, "birefringence_at_589_nm": 0.137, "abbe_number": null, "onset_of_direct_absorption_at_1_per_μm_eV": 1.89, "onset_above_band_gap_eV": 0.07, "onset_of_direct_absorption_at_10_per_μm_eV": 1.96, "direct_absorption_at_589_nm_per_μm": 8.9, "efficiency_of_an_ideal_solar_cell_0.5_μm_thick_by_direct_absorption_percent": 20.2}, "structure": {"cell": {"a": 7.993, "c": 9.919}, "sites": [["Cs", "1a", 0, 0, 0], ["Cs", "2d", "1/3", "2/3", 0.2886], ["Ag", "2d", "1/3", "2/3", 0.8556], ["U", "1b", 0, 0, 0.5], ["Br", "3e", 0.5, 0, 0], ["Br", "6i", 0.1648, 0.8352, 0.6625]], "relaxed_in": "r²SCAN+U (U = 1 eV on uranium)", "starting_structure": "a calculated one from the Alexandria database"}, "ground_state": {"method": "r²SCAN+U", "program": "dft", "energy_above_hull_meV_per_atom": 27, "magnetic_order": "antiferromagnetic"}, "notes_on_the_results": {"notes": ["Every transition is moved up by 1.08 eV, which makes the least direct gap 1.87 eV, as in HSE06. The band gap in HSE06 is 1.81 eV, and without phonons nothing is absorbed between the two.", "The transition across r²SCAN+U's least direct gap is weak: its Kane energy 2|p|²/m is 0.01 eV, as a mean over polarisations (0.02 across c and 0.00 along c). No transition at that point up to 3.0 eV higher has a mean Kane energy of 1 eV. But absorption is strong just above that gap, so the transition across the least direct gap doesn't describe the edge.", "The polarisations' onsets lie close together: their spread, from where one reaches 1 per μm to where all do, is 0.03 eV.", "Up to 9 eV, the mean ε₂, smoothed by 0.1 eV, has 5 peaks, of which the lowest in energy and the most prominent are 1.8 at 2.0 eV, 0.66 at 3.3 eV, 1.9 at 5.2 eV and 3.9 at 7.3 eV.", "Light of 589 nm lies above the direct gap, so the index there is the real part of a complex one, which we haven't tested and which can change fast with the wavelength. The mean index doesn't rise from 656 nm to 486, where it is 2.34 and 1.89, so it has no Abbe number.", "Sunlight (AM1.5G) offers 19.3 mA/cm² above the band gap of 1.81 eV, of which a film 500 nm thick on a mirror, with no reflection at its front, absorbs 14.6 by direct transitions. With only the radiative loss of a perfect absorber with that gap, a film's efficiency would be 20.2%. That is as uncertain as the absorption near the edge.", "The shift exceeds the gap that it corrects, so the strength of the absorption near the edge is uncertain. Where that absorption is strong, the index is uncertain too, even at long wavelengths. In a magnet one shift for all transitions is crude, and those within an ion's own shell, which colour many such crystals, are missing. With uranium, spin–orbit coupling could lower the edge by anything from almost nothing to about 1.2 eV, and no value from this spectrum is corrected for that. If p, d or f levels of uranium form a band edge, spin–orbit coupling mixes them, which can brighten a weak or forbidden transition, though not one that parity forbids. r²SCAN+U misplaces the f levels of uranium, so the transitions from or to them are unreliable.", "The order of its spins splits polarisations that the given structure makes alike, so the spread of the onsets is unsure, and the birefringence may owe something to that order.", "The remaining notes are on the crystal's structure and ground state.", "The spins lie 8.0 Å or more apart and hardly couple, so they would be paramagnetic at all but the lowest temperatures.", "The ground state's band edges weren't searched for again with spin–orbit coupling, so its gap with that may be too wide."]}, "run_times": {"this_property": ["HSE06 single point with band energies, 2 runs (30 atoms, 9 k-points, bands at 6 k-points, spin-polarised): 63 to 95 min each on 32 vCPUs (Intel Xeon).", "PBEsol+U single point, 2 runs (30 atoms, 4 k-points, spin-polarised): 83 s to 1.8 min each on 4 vCPUs (Intel Xeon).", "PBEsol+U search for the lowest filling of the orbitals (30 atoms, 4 k-points, spin-polarised, light settings): 14 min on 4 vCPUs (Intel Xeon).", "r²SCAN+U single point with independent-particle optics, 2 runs (30 atoms, 72 k-points, spin-polarised): 7.0 min (1 k-point for the optics, 75 empty bands) and 4.7 h (209 empty bands, k·p interpolation between the k-points) on 16 vCPUs (Intel Xeon).", "Together these used 163 vCPU-hours."]}}